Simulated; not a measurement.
{"formula": "Bi2TeS2", "space_group": "R3m", "property": "electronic permittivity and Born charges", "method": {"name": "HSE06 perturbation theory, with the ions held, on the structure from r²SCAN+rVV10", "program": "dft", "known_error": "In our tests of HSE06 on 19 crystals without moments, the electronic permittivity was typically 2% from the measured one, and at worst 35% too low."}, "notes": ["Those differ slightly, which adds to the error of any difference between the runs, and can by itself fail a check.", "The structure's stability wasn't tested in HSE06.", "The remaining notes are on the crystal's structure and ground state.", "The ground state's two gaps alone don't show whether spin–orbit coupling has inverted the bands.", "Without spin–orbit coupling, the gap in r²SCAN+rVV10 of a compound of Pb, Bi or Po can be far wider than the real one, as it is in PbTe and Bi₂Te₃.", "With spin–orbit coupling a gap in r²SCAN+rVV10 is usually too narrow, unless the bands are inverted, so it needn't be nearer the real one than the gap without."], "caution": "Some of these results are doubtful; see the notes after them.", "structure": {"cell": {"a": 4.135, "c": 29.173}, "sites": [["Bi", "3a", 0, 0, 0], ["Bi", "3a", 0, 0, 0.2097], ["Te", "3a", 0, 0, 0.3957], ["S", "3a", 0, 0, 0.6035], ["S", "3a", 0, 0, 0.829]], "relaxed_in": "r²SCAN+rVV10", "starting_structure": "a calculated one, made by putting other elements into a structure from the Materials Project or the Crystallography Open Database and relaxing it with the learned potential PET-OMat"}, "values": {"electronic_permittivity": null, "refractive_index": null, "principal_refractive_indices": null, "birefringence": null, "reflectance_below_the_gap": null, "electronic_polarisability_Å3_per_formula_unit": null, "electronic_permittivity_tensor": null, "born_charges_e": null}, "ground_state": {"method": "r²SCAN+rVV10", "program": "dft", "energy_above_hull_meV_per_atom": 21, "magnetic_order": "none"}, "notes_on_the_results": {"notes": ["The numbers that follow are only as calculated, and are too unsure to count as results. The response to a field didn't converge with the k-points of our usual mesh, and a run on a finer one gave no result.", "Electronic permittivity ε∞, with the ions held: 14.30 in the plane of a and b and 8.63 along c, with a mean of 12.41. Well below the gap and above the vibrations, the mean gives a refractive index of 3.523, and the birefringence is 0.844, with the lower index for a field along c.", "Born charges in e, as means over directions: Bi1 +4.45 (principal values +2.41, +5.47 and +5.47), Bi2 +5.69 (principal values +2.89, +7.09 and +7.09), Te −1.79 (principal values −2.57, −2.57 and −0.23), S1 −4.70 (principal values −5.41, −5.41 and −3.29), S2 −3.64 (principal values −4.58, −4.58 and −1.78).", "Where the gap without exact exchange is narrow or closed, as it is here, HSE06's electronic permittivity can be far off.", "Spin–orbit coupling more than halves the gap in r²SCAN+rVV10, so these values, which leave it out, may be far off."]}, "run_times": {"this_property": ["HSE06 single point (5 atoms, 64 k-points): 13 s on 16 vCPUs (AMD EPYC).", "HSE06 DFPT permittivity and Born charges with their ground state (5 atoms, 64 k-points): 9.7 min on 16 vCPUs (AMD EPYC).", "r²SCAN DFPT permittivity and Born charges with their ground state (5 atoms, 64 k-points): 70 s on 4 vCPUs (AMD EPYC).", "r²SCAN DFPT permittivity and Born charges with their ground state (5 atoms, 200 k-points, 675-point k-mesh for the density and further k-points of its own for the field's response): 26 s on 16 vCPUs (AMD EPYC).", "HSE06 DFPT permittivity and Born charges with their ground state, unfinished (5 atoms, 392 k-points): 10 h on 32 vCPUs (AMD EPYC).", "Together these used 323 vCPU-hours."]}}